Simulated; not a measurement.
{"formula": "Ba2AgAlS4", "space_group": "P2_1/c", "property": "electric field gradients and quadrupole couplings", "method": {"name": "r²SCAN+rVV10", "program": "dft", "known_error": "In our tests on 74 crystals, 83 quadrupole couplings of various elements lay typically 10% from the measured ones, and within 25% four times in five, though small ones can be far off."}, "notes": ["The gradients are for atoms at rest. Vzz is the tensor's principal value of largest size. A coupling is the size of eQVzz/h, for the isotope's tabulated quadrupole moment Q (Stone, IAEA, INDC(NDS)-0833, 2021). A site's number counts its element's sites in the structure's order.", "The remaining notes are on the crystal's structure and ground state.", "r²SCAN+rVV10 puts Cu's and Ag's filled d levels too high, so such a compound's gap is typically 0.6 to 1.1 eV too narrow, and can close."], "structure": {"cell": {"a": 8.248, "b": 7.039, "c": 14.563, "beta": 106.54}, "sites": [["Ag", "4e", 0.1877, 0.2322, 0.1246], ["Ba", "4e", 0.0612, 0.2186, 0.3765], ["Ba", "4e", 0.4422, 0.715, 0.1363], ["Al", "4e", 0.3048, 0.7357, 0.3645], ["S", "4e", 0.1247, 0.7432, 0.9569], ["S", "4e", 0.2444, 0.5304, 0.755], ["S", "4e", 0.2525, 0.018, 0.7686], ["S", "4e", 0.4216, 0.2423, 0.5467]], "relaxed_in": "r²SCAN+rVV10", "starting_structure": "a guess, made by putting other elements into another crystal's structure, and relaxing or resizing it with learned potentials"}, "values": {"sites": {"Ag": {"Vzz_1e21_V_per_m2": -8.01, "asymmetry": 0.49}, "Ba1": {"Vzz_1e21_V_per_m2": 2.73, "asymmetry": 0.76, "isotope": "137Ba", "quadrupole_coupling_size_MHz": 15.6, "highest_NQR_line_MHz": 8.49}, "Ba2": {"Vzz_1e21_V_per_m2": 3.26, "asymmetry": 0.73, "isotope": "137Ba", "quadrupole_coupling_size_MHz": 18.6, "highest_NQR_line_MHz": 10.1}, "Al": {"Vzz_1e21_V_per_m2": 0.55, "asymmetry": 0.78, "Vzz_axis": "at 65° to its shortest bond (to S)", "isotope": "27Al", "quadrupole_coupling_size_MHz": 1.95, "highest_NQR_line_MHz": 0.534}, "S1": {"Vzz_1e21_V_per_m2": 6.27, "asymmetry": 0.46, "isotope": "33S", "quadrupole_coupling_size_MHz": 10.5, "highest_NQR_line_MHz": 5.44}, "S2": {"Vzz_1e21_V_per_m2": 6.8, "asymmetry": 0.09, "isotope": "33S", "quadrupole_coupling_size_MHz": 11.4, "highest_NQR_line_MHz": 5.71}, "S3": {"Vzz_1e21_V_per_m2": 6.65, "asymmetry": 0.07, "isotope": "33S", "quadrupole_coupling_size_MHz": 11.2, "highest_NQR_line_MHz": 5.58}, "S4": {"Vzz_1e21_V_per_m2": 6.87, "asymmetry": 0.64, "isotope": "33S", "quadrupole_coupling_size_MHz": 11.5, "highest_NQR_line_MHz": 6.15}}}, "ground_state": {"method": "r²SCAN+rVV10", "program": "dft", "energy_above_hull_meV_per_atom": 0, "magnetic_order": "none"}, "notes_on_the_results": {"notes": ["By Löwdin's projections, Al's p orbital along the axis of Vzz holds 0.54 electrons, and the two across it 0.57 each on average. These counts move charge from anions to cations, so they compare only between sites with like neighbours, and to about 0.03 electron. In our tests an imbalance of under 0.2 electron followed the gradient poorly."]}, "run_times": {"this_property": ["r²SCAN+rVV10 single point with electric field gradients (32 atoms, 48 k-points): 24 s on 16 vCPUs (AMD EPYC).", "r²SCAN+rVV10 single point (32 atoms, 48 k-points): 39 s on 16 vCPUs (AMD EPYC).", "Together these used 17 vCPU-minutes."]}}